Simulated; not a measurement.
{"material": "amorphous Co₃₉Fe₃₄B₂₂P₅", "nominal_atomic_percent": {"B": 22.0, "Co": 39.0, "Fe": 34.0, "P": 5.0}, "how_its_cells_were_made": "The learned potential PET-OMat-S 1.0 cooled 4 melts of about 100 atoms (starting temperature 2400 to 2600 K) at 67 to 72 K/ps, with its pressure corrected to DFT's, to 45% of their starting temperature, and then to 300 K in a few ps. VASP, in r²SCAN at one k-point, with collinear spin from a ferromagnetic start, then relaxed each glass's atoms and volume at 0 K. So fast a quench leaves more disorder than a real glass has, and the composition may really crystallise or unmix.", "cell": "Number 2 of 4. One cell's values scatter about the glass's.", "atoms_in_the_cell": {"B": 22, "Co": 39, "Fe": 34, "P": 5}, "structure": {"method": "A learned potential's quench, relaxed in r²SCAN by VASP.", "cubic_cell_side_angstrom": 9.988, "positions_angstrom": {"B": [[1.55, 2.65, 9.02], [6.09, 0.12, 3.71], [9.98, 6.65, 8.47], [2.5, 4.54, 6.23], [3.19, 8.83, 2.89], [6.94, 7.67, 6.19], [2.64, 3.7, 0.11], [4.22, 2.07, 8.55], [4.98, 5.01, 8.04], [1.95, 9.34, 9.26], [8.05, 1.44, 5.87], [0.67, 4.27, 3.78], [5.31, 7.63, 9.82], [9.18, 4.18, 0.44], [8.56, 9.63, 8.45], [1.77, 3.78, 2.51], [0.2, 7.24, 1.4], [5.54, 8.92, 0.98], [0.14, 5.9, 3.82], [1.75, 7.41, 6.1], [8.69, 8.14, 6.0], [9.79, 6.86, 6.71]], "Co": [[1.68, 7.29, 2.7], [5.6, 3.13, 7.59], [2.83, 8.24, 7.68], [1.82, 9.4, 1.29], [1.44, 9.36, 6.08], [6.71, 9.21, 9.27], [9.52, 9.03, 2.7], [1.49, 7.33, 9.83], [7.04, 7.58, 1.15], [5.55, 6.74, 5.03], [3.66, 7.72, 1.22], [5.19, 0.53, 7.63], [0.3, 5.09, 1.93], [7.06, 9.96, 1.87], [8.16, 7.52, 7.9], [5.26, 8.32, 3.04], [5.46, 7.83, 7.65], [3.83, 6.25, 6.66], [9.38, 0.02, 5.02], [2.39, 3.54, 4.48], [1.5, 9.59, 3.74], [2.64, 5.44, 1.19], [0.65, 0.8, 9.53], [3.18, 3.95, 8.01], [5.55, 9.12, 5.44], [4.29, 0.23, 1.73], [4.65, 3.95, 9.78], [3.33, 8.08, 4.85], [8.92, 5.01, 7.67], [1.18, 3.2, 7.07], [0.2, 7.61, 4.83], [8.79, 6.82, 2.75], [8.6, 4.27, 3.72], [5.73, 1.89, 2.74], [0.85, 2.87, 0.94], [1.59, 6.01, 7.47], [6.02, 1.61, 5.4], [6.53, 5.6, 6.93], [8.2, 1.09, 9.85]], "Fe": [[3.02, 1.62, 0.19], [7.62, 5.05, 1.63], [9.76, 0.98, 7.22], [2.14, 5.94, 4.76], [6.53, 6.1, 9.24], [5.21, 5.84, 1.31], [4.71, 4.37, 5.64], [1.64, 1.46, 5.27], [4.06, 9.31, 9.42], [3.95, 6.05, 3.32], [0.38, 8.69, 8.01], [9.43, 2.91, 8.78], [7.38, 1.68, 7.82], [3.71, 2.23, 6.35], [7.58, 8.56, 4.13], [0.18, 2.3, 3.24], [8.19, 2.69, 1.62], [2.41, 0.97, 7.89], [8.94, 6.25, 0.1], [3.77, 3.54, 2.08], [7.92, 1.44, 3.78], [5.72, 1.44, 0.08], [7.25, 3.82, 9.22], [6.12, 4.24, 3.62], [7.44, 9.63, 6.71], [9.56, 2.72, 5.47], [8.13, 6.14, 5.18], [0.98, 4.85, 9.41], [7.41, 3.64, 5.89], [2.45, 1.55, 2.64], [3.7, 6.33, 9.13], [4.04, 0.43, 4.11], [0.24, 4.98, 5.7], [9.07, 8.73, 0.3]], "P": [[9.76, 0.87, 1.52], [6.64, 6.51, 3.14], [6.04, 3.51, 1.34], [4.33, 2.66, 4.15], [3.6, 9.86, 6.23]]}}, "density": {"method": "The volume that VASP's r²SCAN gave after the learned potential's quench.", "known_error": "Against 31 measured amorphous metals it was 3% high on average, and its root-mean-square error in a change was 9%.", "g_per_cm3": 7.65}}